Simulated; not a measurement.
{"formula": "Zr3IrAl3Si2", "space_group": "P-62m", "property": "relaxed structure and formation energy", "method": {"name": "r²SCAN", "program": "dft", "known_error": "On alloys and other crystals with few anions or none in our tests, it missed measured formation enthalpies by 0.05 eV per atom and volumes by 1.5% on average. Its competing phases and elements may have used any of our builds. Put on one zero, their energies agreed within 0.13 meV per atom in nine of ten, but about one magnetic run in fifty ended in another state."}, "notes": ["A learned potential took the relaxation's first steps, and DFT finished it. No distortion of lower symmetry was looked for, except any that an order of spins or orbitals brings, so the crystal may be unstable against one.", "The values with spin–orbit coupling rest on a further run, with no atom moved. All the others leave it out.", "The hull is built from a list of measured and predicted phases of these elements, in the same method. Most of those were relaxed by a learned potential and then loosely by DFT, which in a few left the potential's cell as it was.", "In our tests the cohesive energies of 22 transition metals missed by 0.4 eV per atom on average, and a compound carries its elements' errors in proportion.", "The states at the Fermi level are averaged over about 0.1 eV.", "The formation energy is relative to ω-Zr (lower in r²SCAN than its usual form), fcc Ir, fcc Al and diamond Si.", "Our list of phases has no other structure of this formula, so none was compared."], "values": {"formation_energy_eV_per_atom": -0.849, "energy_above_hull_meV_per_atom": 79, "cohesive_energy_eV_per_atom": 5.77, "band_gap_eV": 0.0, "states_at_fermi_level_per_eV_per_atom": 0.55, "unenhanced_sommerfeld_coefficient_mJ_per_K2_per_mol_of_atoms": 1.3, "density_g_per_cm3": 6.58, "volume_Å3_per_atom": 16.9, "magnetic_order": "none", "formation_energy_with_spin_orbit_eV_per_atom": -0.848, "band_gap_with_spin_orbit_eV": 0.0, "states_at_fermi_level_with_spin_orbit_per_eV_per_atom": 0.53, "dimensions_of_bonding": 3, "is_polar": false, "nearest_neighbours_Å": {"Ir–Al": 2.55, "Al–Si": 2.58, "Zr–Si": 2.81}, "neighbours": {"Zr": "4 Si at 2.81 Å, 1 Ir at 2.82 Å, 6 Al (2 at 2.99 and 4 at 3.16 Å) and 4 Zr at 3.42 Å", "Ir": "6 Al at 2.55 Å and 3 Zr at 2.82 Å", "Al": "2 Ir at 2.55 Å, 2 Si at 2.58 Å, 2 Al at 2.75 Å and 6 Zr (2 at 2.99 and 4 at 3.16 Å)", "Si": "3 Al at 2.58 Å and 6 Zr at 2.81 Å"}, "shortest_distances_of_other_pairs_Å": {"Si–Si": 3.82}, "lowest_mixture_of_other_formulas": [{"formula": "Zr2Ir3Al9", "space_group": "Cmcm", "share_of_atoms": 0.518, "formation_energy_eV_per_atom": -0.897, "structure_is_by_analogy": true}, {"formula": "ZrSi", "space_group": "Cmcm", "share_of_atoms": 0.296, "formation_energy_eV_per_atom": -0.98, "structure_is_from": "the Materials Project"}, {"formula": "Zr3Si2", "space_group": "P4/mbm", "share_of_atoms": 0.185, "formation_energy_eV_per_atom": -0.928, "structure_is_from": "the Materials Project"}], "energy_above_that_mixture_meV_per_atom": 79}, "structure": {"cell": {"a": 6.625, "c": 4.001}, "sites": [["Zr", "3f", 0.4253, 0, 0], ["Ir", "1a", 0, 0, 0], ["Al", "3g", 0.7604, 0, 0.5], ["Si", "2d", "1/3", "2/3", 0.5]], "relaxed_in": "r²SCAN", "before_relaxation": {"source": "a calculated one from the Alexandria database", "space_group": "P-62m", "cell": {"a": 6.671, "c": 3.996}, "sites": [["Zr", "3f", 0.4246, 0, 0], ["Ir", "1a", 0, 0, 0], ["Al", "3g", 0.7591, 0, 0.5], ["Si", "2d", "1/3", "2/3", 0.5]]}}, "notes_on_the_results": {"notes": ["No lower state came from starting with parallel or opposed spins."]}, "run_times": {"relaxation_and_ground_state": ["The learned potential PET-MAD, first guess at the structure, which DFT may not use (9 atoms): 13 s on 4 vCPUs (AMD EPYC).", "r²SCAN single point, 11 runs: from 6 s (9 atoms, 243 k-points, light settings) to 28 s (18 atoms, 135 k-points, spin-polarised, light settings) on 4 vCPUs (AMD EPYC), summing to 2.4 min.", "r²SCAN single point, 3 runs (18 atoms, spin-polarised, light settings): from 16 s to 21 s (both of those: 180 k-points) on 16 vCPUs (AMD EPYC), summing to 57 s.", "r²SCAN relaxation (9 atoms, 324 k-points, 5 steps): 18 s on 4 vCPUs (AMD EPYC).", "r²SCAN relaxation (9 atoms, 768 k-points, 4 steps): 9 s on 16 vCPUs (AMD EPYC).", "r²SCAN single point with band energies (9 atoms, 360 k-points, bands at 134 k-points): 21 s on 4 vCPUs (AMD EPYC).", "r²SCAN single point with density of states (9 atoms, 175 k-points, 1,400-point k-mesh for the density of states): 14 s on 4 vCPUs (AMD EPYC).", "r²SCAN+SOC single point with density of states (9 atoms, 175 k-points, 1,400-point k-mesh for the density of states): 16 s on 16 vCPUs (AMD EPYC).", "Together these used 36 vCPU-minutes."]}}